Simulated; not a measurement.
{"formula": "NaIn4F12", "space_group": "I4/mmm", "property": "relaxed structure and formation energy", "method": {"name": "r²SCAN", "program": "dft", "known_error": "On oxides and halides in our tests, it missed measured formation enthalpies by 0.07 eV per atom and volumes by 1% on average. Its competing phases and elements may have used any of our builds. Put on one zero, their energies agreed within 0.13 meV per atom in nine of ten, but about one magnetic run in fifty ended in another state."}, "notes": ["A learned potential took the relaxation's first steps, and DFT finished it. No distortion of lower symmetry was looked for, except any that an order of spins or orbitals brings, so the crystal may be unstable against one.", "The hull is built from a list of measured and predicted phases of these elements, in the same method. Most of those were relaxed by a learned potential and then loosely by DFT, which in a few left the potential's cell as it was.", "The states at the Fermi level are averaged over about 0.1 eV.", "A label such as F1 counts that element's sites, in the structure's order.", "The formation energy is relative to bcc Na, tetragonal In and F₂ molecules.", "Our list of phases has no other structure of this formula, so none was compared."], "caution": "Some of these results are doubtful; see the notes after them.", "structure": {"cell": {"a": 8.237, "c": 8.041}, "sites": [["Na", "2a", 0, 0, 0], ["In", "8f", 0.25, 0.25, 0.25], ["F", "8h", 0.3013, 0.3013, 0], ["F", "16n", 0, 0.2411, 0.1848]], "relaxed_in": "r²SCAN", "before_relaxation": {"source": "a calculated one from the Alexandria database", "space_group": "I4/mmm", "cell": {"a": 8.369, "c": 8.176}, "sites": [["Na", "2a", 0, 0, 0], ["In", "8f", 0.25, 0.25, 0.25], ["F", "8h", 0.3, 0.3, 0], ["F", "16n", 0, 0.2413, 0.1863]]}}, "values": {"formation_energy_eV_per_atom": -2.728, "energy_above_hull_meV_per_atom": 55, "cohesive_energy_eV_per_atom": 3.98, "band_gap_eV": 0.0, "states_at_fermi_level_per_eV_per_atom": 0.07, "unenhanced_sommerfeld_coefficient_mJ_per_K2_per_mol_of_atoms": 0.17, "density_g_per_cm3": 4.32, "volume_Å3_per_atom": 16.05, "magnetic_order": "none", "dimensions_of_bonding": 3, "is_polar": false, "nearest_neighbours_Å": {"In–F": 2.1, "Na–F": 2.48}, "neighbours": {"Na": "8 F at 2.48 Å [NaF₈ cube]", "In": "6 F (2 at 2.10 and 4 at 2.13 Å) [InF₆ octahedron, angles 83 to 97°]", "F1": "2 In at 2.10 Å (147° apart)", "F2": "2 In at 2.13 Å (151° apart) and 1 Na at 2.48 Å"}, "shortest_distances_of_other_pairs_Å": {"Na–In": 3.54}, "lowest_mixture_of_other_formulas": [{"formula": "InF3", "space_group": "R-3c", "share_of_atoms": 0.471, "formation_energy_eV_per_atom": -2.804, "structure_is_from": "the Materials Project"}, {"formula": "NaInF4", "space_group": "P2_1", "share_of_atoms": 0.353, "formation_energy_eV_per_atom": -2.9, "structure_is_from": "our own calculations"}, {"formula": "InF2", "space_group": "C2/c", "share_of_atoms": 0.176, "formation_energy_eV_per_atom": -2.498, "structure_is_from": "Alexandria"}], "energy_above_that_mixture_meV_per_atom": 55}, "notes_on_the_results": {"notes": ["Through its 8 F, Na shares edges with 8 In. Through its 6 F, In shares edges with 2 Na, and corners with 6 In (In–F–In 147 to 151°).", "The relaxed crystal is itself among the listed phases, one from Alexandria.", "No moments survive from a start with parallel spins.", "Its Fermi level lies about 1.5 eV above a gap of about 4.7 eV, with 1 electron between them for every 17 atoms.", "In our runs, under 1% of the halogen-rich crystals that began from a measured structure were metals without moments. So the real crystal may distort, split its valences or take moments, and have a gap, though HSE06 seldom opened one in such a metal's own structure."]}, "run_times": {"relaxation_and_ground_state": ["The learned potential PET-MAD, first guess at the structure, which DFT may not use (17 atoms): 18 s on 4 vCPUs (AMD EPYC).", "r²SCAN single point, 4 runs (17 atoms): from 9 s (4×4×4 k-mesh, light settings) to 31 s (7×7×7 k-mesh) on 4 vCPUs, summing to 72 s.", "r²SCAN relaxation (17 atoms, 192 k-points, 6 steps): 34 s on 16 vCPUs (Intel Xeon).", "r²SCAN single point with band energies (17 atoms, 192 k-points, bands at 84 k-points): 16 s on 16 vCPUs (Intel Xeon).", "Together these used 19 vCPU-minutes."]}}